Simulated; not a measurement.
{"formula": "Cd3ZnS4", "space_group": "P-43m", "property": "point defect", "of": {"defect": "Zn on Cd's site"}, "method": {"name": "HSE06 supercell at one k-point, with the atoms held where r²SCAN left them after a search in PBEsol, and corrected for its size", "program": "VASP 6.6.1, with our DFT code for the band gap and the permittivities, and pydefect 0.10.1 for the correction", "known_error": "This sort of defect wasn't checked systematically, but donors' levels deeper than 0.1 eV were 0.3 eV from measured ones on average, and anion vacancies' 0.5 eV."}, "notes": ["VASP then ran HSE06 on one of the defect's structures and on the perfect cell, with the atoms held. Those are the states that were stable in r²SCAN or might become so, and the hybrid hasn't tested any other charge. The valence-band top is the perfect cell's highest level, moved by r²SCAN's step from its k-point to the true top, and the gap of 2.3 eV is HSE06's by our DFT code.", "An electron that might trap itself beside it wasn't sought. Only the nearest neighbours are listed, so longer bonds may be left out.", "The remaining notes are on the crystal's structure and ground state.", "The gap in r²SCAN is typically 20 to 30% too narrow, by our tests."], "structure": {"cell": {"a": 5.753}, "sites": [["Cd", "3c", 0, 0.5, 0.5], ["Zn", "1a", 0, 0, 0], ["S", "4e", 0.2365, 0.2365, 0.2365]], "relaxed_in": "r²SCAN", "starting_structure": "a calculated one from the Materials Project"}, "values": {"host_band_gap_eV": 2.33, "stable_charges": [0], "transition_levels": []}, "ground_state": {"method": "r²SCAN", "program": "our DFT code", "energy_above_hull_meV_per_atom": 13, "magnetic_order": "none"}, "notes_on_the_results": {"notes": ["Charges from +2 to −2 were calculated, in a supercell of 48 atoms whose images lie 10.0 Å apart. There, at one mean-value k-point, away from Γ, VASP relaxed 16 defect structures with PBEsol, and then, with r²SCAN, the best at each charge that the defect held. A relaxation stops, often at its first step in the second functional, once it is predicted to gain under 4 meV more in the first or 8 meV in the second, and that gain is counted. One that runs out of steps may have up to 50 meV left. The size correction (after Kumagai and Oba) uses a static permittivity of 9.1.", "The defect is neutral at every Fermi level, with no level found in the gap. No positive state was found to be stable in the gap. No negative state was found to be stable in the gap.", "Counting from the valence-band top, the study from r²SCAN's energies, in the same gap, has no level in the gap.", "At a charge of 0, it has 4 S at 2.38 Å, where Cd had 4 S at 2.54 Å."]}, "run_times": {"this_property": ["Our DFT code, r²SCAN single point (8 atoms, 54 k-points): 11 s on 4 vCPUs (Intel Xeon).", "Our DFT code, HSE06 single point (8 atoms, 54 k-points): 15 s on 16 vCPUs (AMD EPYC).", "Our DFT code, r²SCAN single point with band energies (8 atoms, 5×5×5 k-mesh, bands at 4 k-points): 6 s on 4 vCPUs (AMD EPYC).", "Our DFT code, r²SCAN DFPT Γ-point phonons, permittivity and Born charges with their ground state (8 atoms, 5×5×5 k-mesh, further k-points of its own for the field's response): 21 s on 16 vCPUs (AMD EPYC).", "pydefect, finite-size charge corrections, 17 runs: 1 to 3 s each on 4 vCPUs, summing to 36 s.", "Its runs, timed or not, include those on the perfect crystal, and the semilocal search for the defect's structures."]}}